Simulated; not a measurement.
{"step": "CF2O* → CF2* + O*", "face": "Rh(111)", "about": "Part of a network of reactions for the thermal atomic layer deposition of Rh on itself. The slab was cut from the crystal at rev-vdW-DF2's lattice (a = 3.811 Å), and is 6.6 Å thick, with its lowest 50% of atoms held. In rev-vdW-DF2's tests of this slab with Cl, CO and an adatom, a finer k-mesh than the energies' moved an energy of adsorption by up to 0.01 eV (0.6%), a wider cell (where the site was the same) by 0.04 eV (2.1%), and more held layers by 0.06 eV (3.0%), where the percentages are of those energies' mean size. The clean slab has no moment in rev-vdW-DF2, but r²SCAN+rVV10 has a magnetic state that is 3 meV an atom lower, which isn't used.", "method": "Plane-wave PAW DFT in our DFT code. rev-vdW-DF2 made the structures and vibrations, from starts that learned potentials proposed, and r²SCAN+rVV10, optB88-vdW and RPBE are single points on those structures. optB88-vdW is close kin to rev-vdW-DF2, so their agreement shows little, and RPBE has no dispersion, so it binds large fragments too weakly. A star marks what is adsorbed. Each fragment is alone in its cell on a clean face, where a film that grows is crowded and rough. Energies are electronic, with no zero-point energy unless they say so. The slab is Rh64, with its lowest 32 atoms held, in a cell of 1.01 nm² by 22.5 Å, with a dipole correction. Its k-mesh is 2×2 shifted for structures and 3×3 shifted for energies, which are extrapolated from a Gaussian smearing of 0.2 eV. Each energy had a search for lower electronic states. rev-vdW-DF2's also tested for a magnet, and the other methods have spin only where it found one. Wavenumbers are with the slab held still, so by the reduced mass the stretch of a bond to one of its atoms is too low, by up to about half where that atom is much the lighter. Reactants and products are each at their lowest found, and apart, from runs that aren't among those timed here. Free molecules and solids were relaxed in rev-vdW-DF2 too, in cells and meshes of their own, and each method has one cutoff for them and the slab. Atoms count as bonded within 1.22 times the sum of their covalent radii plus 0.1 Å, and hollows of different stacking aren't told apart.", "search": "The learned potential PET-MAD began 18 scans and 40 guesses with the bonds half made, and refined the lowest, which it also tried at 24 other places. Another learned potential climbed from 32 copies of the lowest tops. DFT tried 2 of the lowest paths, and a lower one may exist. Moves between sites and conformers are taken to be faster than the step. One calculator jumped between all these structures, which is the likely cause of any warning on its trajectory's energy.", "known_errors": ["Against 15 barriers of small molecules on Ru, Rh, Ir and NiAl, derived from measurements (three are those of functionals that match molecular beams, one of them RPBE), the mean absolute error was 0.41 eV (46% of the mean size) in rev-vdW-DF2, 0.50 (55%) in r²SCAN+rVV10, 0.35 (39%) in optB88-vdW and 0.16 (18%) in RPBE. On average rev-vdW-DF2 put the 7 from the gas 0.56 eV (77%) too low, the 5 splittings on the surface 0.29 eV (31%) too low and the 3 recombinations 0.28 eV (22%) too high. In rev-vdW-DF2, 29 differences between them of over 0.2 eV (0.87 on average) were 58% off, and 86% had the right sign. So rev-vdW-DF2 missed our pass mark (0.2 eV and 25%, with differences under 50% off and 85% right in sign). RPBE met it. Trends between faces are barely tested. No measured case had a halogen, a precursor or a large ligand, or was on Mo or a silicide.", "A random 162 steps were searched again on PET-MAD alone, about three times as hard and from another seed. In rev-vdW-DF2 its top was over 0.1 eV lower (about 14% of a typical barrier) in 24, and that much higher in 11. Only 10 of the lower ones were converged saddles that lead to the products, and those were at most 0.5 eV lower.", "As a test of the program alone, VASP made r²SCAN+rVV10 single points on the same structures for 1099 steps of smaller fragments without spin. Its barriers differed from our DFT code's by a mean 0.004 eV (0.6% of their mean size), and by at most 0.03."], "outcome": "The top is a saddle that was converged on DFT's forces, with a negative curvature along its mode. DFT relaxations from its two sides gave the structures before and after it. Those could stop at 0.05 eV/Å, so either may be a shelf and no true minimum.", "top_above_the_reactants_eV": {"rev-vdW-DF2": 0.96, "r²SCAN+rVV10": 1.04, "optB88-vdW": 0.95, "RPBE": 0.96, "range": "0.09 eV, 9% of their mean size (0.09 eV without RPBE)"}, "top_above_the_free_molecule_eV": {"rev-vdW-DF2": 0.38, "r²SCAN+rVV10": 0.16, "optB88-vdW": 0.34, "RPBE": 1.26, "range": "1.10 eV, 206% of their mean size (0.22 eV without RPBE)", "signs": "agree"}, "reaction_energy_eV": {"rev-vdW-DF2": -0.09, "r²SCAN+rVV10": -0.09, "optB88-vdW": -0.08, "RPBE": -0.06, "range": "0.03 eV, of values near zero (0.01 eV without RPBE)", "signs": "agree"}, "rates": {"about": "By transition-state theory, at kT/h over the highest in free energy of the top and the two sides, with no tunnelling, diffusion or count of equivalent paths. Where two fragments meet, a constant is per site, and is to be multiplied by both coverages. The adsorbate's atoms vibrate harmonically on a rigid slab, with imaginary modes and those under 50 cm⁻¹ raised to that, which understates the entropy of what is loosely bound.", "°C": [200, 300, 400], "forward": {"rev-vdW-DF2_zero_point_change_to_the_top_eV": -0.05, "rev-vdW-DF2_prefactor_over_the_top_at_300_°C_per_s": "9.1e+12", "log10_rate_constant_per_s": {"rev-vdW-DF2": [3.2, 5.0, 6.2], "r²SCAN+rVV10": [2.3, 4.2, 5.5], "optB88-vdW": [3.3, 5.0, 6.3], "RPBE": [3.2, 5.0, 6.2], "range": [1.0, 0.8, 0.8], "range_without_RPBE": [1.0, 0.8, 0.8]}}, "backward": {"rev-vdW-DF2_zero_point_change_to_the_top_eV": 0.0, "rev-vdW-DF2_prefactor_over_the_top_at_300_°C_per_s": "8.3e+12", "log10_rate_constant_per_s": {"rev-vdW-DF2": [1.8, 3.7, 5.1], "r²SCAN+rVV10": [0.9, 3.0, 4.5], "optB88-vdW": [1.9, 3.9, 5.2], "RPBE": [2.1, 4.0, 5.4], "range": [1.2, 1.0, 0.9], "range_without_RPBE": [1.0, 0.9, 0.7]}}, "from_the_gas": {"about": "Of an ideal gas that is trapped at every collision, and then either leaves or takes this step, on 15 sites a nm².", "collisions_per_site_and_s_at_10_Pa": [9900.0, 9000.0, 8300.0], "log10_chance_per_collision": {"rev-vdW-DF2": [-8.2, -7.4, -6.8], "r²SCAN+rVV10": [-5.9, -5.5, -5.2], "optB88-vdW": [-7.7, -7.0, -6.5], "RPBE": [-17.6, -15.2, -13.4], "range": [11.7, 9.7, 8.2], "range_without_RPBE": [2.3, 1.9, 1.6]}}}, "in_rev-vdW-DF2": {"apart": {"CF2O*": "O to 2 Rh; C to 1 Rh", "CF2*": "C to 2 Rh", "O*": "O to 3 Rh"}, "along_the_path": {"before": {"eV_against_the_top_on_the_structures_mesh": -0.91, "parting_O1–C2_Å": 1.36, "bonded": "O to 2 Rh; C to 1 Rh"}, "top": {"eV_against_the_top_on_the_structures_mesh": 0.0, "parting_O1–C2_Å": 2.05, "bonded": "O to 2 Rh; C to 1 Rh"}, "after": {"eV_against_the_top_on_the_structures_mesh": -0.81, "parting_O1–C2_Å": 3.34, "bonded": "O to 3 Rh; C to 1 Rh"}}, "at_the_top": {"bonds_to_the_slab_Å": {"O1–Rh(s)": [2.0, 2.0], "C2–Rh(s)": [1.94]}, "own_bonds_Å": {"C2–F3": 1.32, "C2–F4": 1.32}, "bader_charge_e": -0.73, "bader_charges_e": {"O1": -0.74, "C2": 1.27, "F3": -0.63, "F4": -0.63}, "work_function_eV": {"clean": 5.43, "with_it": 5.54}, "d_band_centre_of_the_bonded_atoms_when_clean_eV": -1.77, "largest_move_of_a_slab_atom_Å": 0.17, "wavenumbers_cm-1": "437i 68 94 149 262 264 360 365 536 638 1091 1118", "structure_Å": "O1 0.00 0.00 1.51; C2 1.72 -0.99 2.01; F3 2.24 -0.06 2.80; F4 1.17 -1.90 2.80; Rh(s) -0.50 -1.27 0.04; Rh(s) 0.85 1.07 0.04; Rh(s) 2.23 -1.29 0.17"}}, "notes": ["In RPBE the reactant lies above the free molecule at this structure, so that method's rates here mean little.", "No barrier was sought between the gas and its adsorbed state."], "run_times": ["a search for a fragment's poses with the learned potential PET-MAD (68 atoms): 701 s on 16 vCPUs (Intel Xeon).", "a search for a step's saddles with the learned potential PET-MAD (68 atoms): 771 s on 16 vCPUs (Intel Xeon).", "rev-vdW-DF2 search for a saddle and its ends in our DFT code, with the learned potential PET-MAD choosing the steps (68 atoms): 377 s on 16 vCPUs (AMD EPYC).", "rev-vdW-DF2 relaxation of a slab in our DFT code (64 atoms): 27 s on 16 vCPUs (AMD EPYC).", "rev-vdW-DF2 single point on a slab in our DFT code, with a search for lower electronic states, 3 runs (64 to 68 atoms): 21 to 432 s each on 16 vCPUs (AMD EPYC, Intel Xeon).", "r²SCAN+rVV10 single point on a slab in our DFT code, with a search for lower electronic states, 2 runs (64 to 68 atoms): 103 to 155 s each on 16 vCPUs (AMD EPYC).", "optB88-vdW single point on a slab in our DFT code, with a search for lower electronic states, 2 runs (64 to 68 atoms): 43 to 75 s each on 16 vCPUs (AMD EPYC, Intel Xeon).", "RPBE single point on a slab in our DFT code, with a search for lower electronic states, 2 runs (64 to 68 atoms): 26 to 141 s each on 16 vCPUs (AMD EPYC, Intel Xeon).", "searches for saddles and their ends with a learned potential, and not DFT (68 atoms): 5 s on one shared H100.", "rev-vdW-DF2 force constants of an adsorbate by finite differences in our DFT code (68 atoms): 316 s on 16 vCPUs (AMD EPYC)."]}